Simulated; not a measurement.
{"formula": "Sr6As3F", "space_group": "Cmc2_1", "property": "magnetic ground state among collinear orders", "method": {"name": "r²SCAN+rVV10", "program": "dft", "known_error": "On metals with no moment on V to Ni or in an f shell in our tests, it told rightly whether a magnet has a net moment or is an antiferromagnet in 4 of 7, gave moments to 7 of 18 that have no magnetic order, and made weak magnets' moments several times too large. Its competing phases and elements may have used any of our builds. Put on one zero, their energies agreed within 0.13 meV per atom in nine of ten, but about one magnetic run in fifty ended in another state."}, "notes": ["The moments are spins alone, and a site's is that within a sphere whose radius is about 0.4 of its atom's shortest bond.", "A label such as Sr3 counts that element's sites, in the structure's order.", "The polarisation is averaged over about 0.1 eV.", "r²SCAN+rVV10 can give a metal moments that are too large, or that the real one lacks, and can choose the wrong order."], "caution": "Some of these results are doubtful; see the notes after them.", "structure": {"cell": {"a": 12.051, "b": 15.012, "c": 7.275}, "sites": [["Sr", "4a", 0, 0.0427, 0], ["Sr", "4a", 0, 0.2213, 0.4839], ["Sr", "8b", 0.1593, 0.2687, 0.9783], ["Sr", "8b", 0.1626, 0.4783, 0.4718], ["As", "4a", 0, 0.3875, 0.7532], ["As", "8b", 0.1752, 0.107, 0.6952], ["F", "4a", 0, 0.1937, 0.135]], "relaxed_in": "r²SCAN+rVV10", "starting_structure": "a calculated one from the Alexandria database"}, "values": {"magnetic_order": "ferromagnetic", "kind_of_order_is_decided_in_this_method": false, "net_moment_μB_per_formula_unit": 1.77, "magnetisation_T": 0.063, "site_moments_μB": {"Sr3": 0.04, "Sr4": 0.05}, "spin_polarisation_at_fermi_level_percent": 73, "list_of_orders": [{"order": "parallel spins", "energy_meV_per_magnetic_atom": 0}, {"order": "no moments", "energy_meV_per_magnetic_atom": 34}]}, "ground_state": {"method": "r²SCAN+rVV10", "program": "dft", "energy_above_hull_meV_per_atom": 113}, "notes_on_the_results": {"notes": ["By their coarse meshes of k-points, the list's energies can be several meV off.", "The magnetic order is undecided, since the lowest states are too close to rank with confidence. One of them has a net moment of 0.7 μB per formula unit, and the values are for another.", "No state is clearly lower than this one, of those found from eight collinear starts. The list's distances and energies, per magnetic atom, are from rougher runs with fewer k-points, on the structure relaxed from parallel spins. With the two compared states relaxed and with the full k-points, the best other state lies 32 meV per magnetic atom higher. Most of the moment lies outside the spheres of the atoms that count as magnetic, so these energies aren't couplings between those atoms' spins. One rougher run, whose opposed spins are slight within the atomic spheres, ended 0.6 meV per magnetic atom above parallel spins, and isn't counted among the other states. So parallel spins may lead by less or not at all. The atoms that count as magnetic here are 5/6 of the Sr."]}}